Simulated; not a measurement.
{"formula": "Sr2Pd3Si5", "space_group": "Ibam", "property": "orbital make-up of the electronic states", "method": {"name": "r²SCAN, with Löwdin's projections of the states", "program": "our DFT code", "known_error": "In our tests on 61 crystals, our DFT code and VASP agreed within 0.05 eV on a centre and 1 point on a share nine times in ten, but another choice of orbitals often changes a share by 10 to 60% of itself, and typically moves a centre by 0.1 eV, or by 0.3 for an early metal's d and 0.7 for a metal's p."}, "notes": ["Our DFT code projects the states on free atoms' orbitals, made orthogonal by Löwdin's method, and our own script averages over energy, so counts and shares are approximate.", "A shell's centre is the mean energy of the middle 80% of its filled states, over all its element's atoms, and its marks are the means around their 10% and 90% points. Its count includes its share of the bonds, so a formally empty shell has one too.", "Energies are from the Fermi level, and states are counted down to −12 eV, or −17 for Si 3p. A shell may have gaps between its marks, so its centre is a mean and needn't be a level. Weight in a distant band can pull a mark far out, and the centre too.", "Densities of states are of both spins, and are converged to about 5%, except beside narrow peaks and in dips. Those at the Fermi level are averaged over about 0.1 eV, so beside a steep edge they take in its tail.", "The rest of the states lies in shells that aren't named, such as most elements' outer s, or in no orbital, as between the atoms. Most metals' empty p shells aren't projected on, so their neighbours' counts and shares take in part of that weight.", "The empty d shell of Sr is projected on for the shares, and not for the counts.", "The d shell of Sr is wide enough to take in part of the neighbours' states, so its weight at the Fermi level can be too high."], "structure": {"cell": {"a": 10.188, "b": 12.058, "c": 5.945}, "sites": [["Sr", "8j", 0.2369, 0.3722, 0], ["Pd", "4a", 0, 0, 0.25], ["Pd", "8j", 0.1116, 0.6353, 0], ["Si", "4b", 0.5, 0, 0.25], ["Si", "8g", 0, 0.2294, 0.25], ["Si", "8j", 0.1428, 0.1159, 0]], "relaxed_in": "r²SCAN", "starting_structure": "a calculated one from the Alexandria database"}, "values": {"filled_shells": {"Pd 4d": {"electrons_per_atom": 9.3, "centre_eV": -3.98, "lower_mark_eV": -5.6, "upper_mark_eV": -2.2}, "Si 3p": {"electrons_per_atom": 3.0, "centre_eV": -3.43, "lower_mark_eV": -7.3, "upper_mark_eV": -0.6}}, "states_at_the_fermi_level_per_eV_per_atom": 0.32, "mean_states_per_eV_per_atom_in_ranges_from_the_fermi_level": {"−1.5 to 0 eV": 0.43, "−0.3 to 0 eV": 0.38, "0 to 0.3 eV": 0.31, "0 to 1.5 eV": 0.29}, "shares_at_the_fermi_level_percent": {"Si 3p": 51, "Sr 4d": 19, "Pd 4d": 16, "the rest": 13}, "states_at_the_fermi_level_per_eV_per_atom_of_its_element": {"Sr 4d": 0.31, "Pd 4d": 0.17, "Si 3p": 0.33}}, "ground_state": {"method": "r²SCAN", "program": "our DFT code", "energy_above_hull_meV_per_atom": 0, "magnetic_order": "none"}, "notes_on_the_results": {"notes": ["Within 1.5 eV of the Fermi level the density of states, per eV and atom and averaged over about 0.1 eV, is highest (0.49) at −1.30 eV. Within 1.5 eV of the Fermi level it is lowest (0.22) at +1.15 eV."]}, "run_times": {"this_property": ["Our DFT code, r²SCAN single point with density of states, 2 runs (20 atoms, 7×7×7 k-mesh, 13×13×13 k-mesh for the density of states): 91 to 93 s each on 16 vCPUs (AMD EPYC).", "Of these, the runs added for the analysis of the shells (methods run: r²SCAN) used 25 vCPU-minutes.", "Of these, the runs added for the analysis of the Fermi level (methods run: r²SCAN) used 24 vCPU-minutes.", "A calculation may also rest on runs that weren't added for it."]}}